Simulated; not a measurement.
{"formula": "CsFe(SeO4)2", "space_group": "P-3m1", "property": "magnetocrystalline anisotropy and orbital moments", "method": {"name": "r²SCAN with spin–orbit coupling, in the projected form, by second variation", "program": "dft", "known_error": "On insulators with first-row d³ or high-spin d⁵ ions in our tests, it missed the measured anisotropy by up to 0.35 meV per magnetic atom. On eight of those in the DFT code, second variation missed by up to 0.13 meV, which was half of that crystal's measured value, and gave the wrong sign for one with a tiny anisotropy. r²SCAN has no unique form for spins that can tilt. On 60 random magnets with small cells, in the DFT code but with older PAW data and coarser k-meshes, the spin–orbit part in its multicollinear form, which we trust less, differed from the projected form's by a median of 21%, and had the other sign for 6. In the projected form, second variation came within 10% of self-consistent runs for 56 of the 58 of those that had both."}, "notes": ["These values belong to the calculated collinear order, which may well not be the real one, and another order would have others.", "The anisotropy is for 0 K, and includes the dipolar energy. We haven't tested the orbital moments against measurements.", "An element's sites are numbered as they come in the structure.", "The remaining notes are on the crystal's structure and ground state.", "In our tests on oxides, the gap in r²SCAN with a U missed measured ones by 0.5 eV on average, and was about as often too wide as too narrow.", "r²SCAN+U can choose the wrong magnetic order, or give one to a crystal that really has none."], "caution": "The crystal's structure or ground state is in some doubt; see the notes after the results.", "values": {"anisotropy_constant_MJ_per_m3": 0.029, "anisotropy_energy_meV_per_magnetic_atom": 0.039, "easy_axis": "a", "hard_axis": "[0.50 1 −0.73]", "direction_is_clear_of_the_known_error": false, "orbital_moments_μB": {"spins along a": {"Fe": 0.014}, "spins along [0.50 1 0.41]": {"Fe": 0.014}}}, "structure": {"cell": {"a": 5.412, "c": 8.556}, "sites": [["Cs", "1a", 0, 0, 0], ["Fe", "1b", 0, 0, 0.5], ["Se", "2d", "1/3", "2/3", 0.295], ["O", "2d", "1/3", "2/3", 0.1063], ["O", "6i", 0.1672, 0.8328, 0.3569]], "relaxed_in": "r²SCAN+U (U = 2.5 eV on Fe)", "starting_structure": "a calculated one from the Materials Cloud three-dimensional crystals database, as copied in the data set Massive Atomic Diversity"}, "ground_state": {"method": "r²SCAN+U", "program": "dft", "energy_above_hull_meV_per_atom": 46, "magnetic_order": "antiferromagnetic"}, "notes_on_the_results": {"notes": ["In the calculated order, spins are opposed in 2/3 of the Fe–Fe pairs at 5.41 Å. The real crystal's pattern can be another.", "Spin–orbit coupling is added to the collinear state by second variation. In r²SCAN the spin moments within atomic spheres are Fe ±3.96, O2 ±0.07 μB. This calculation leaves out the U, so its moments and gap differ from the ground state's. Without spin–orbit coupling, and on a rough k-mesh, the gap is about 2.0 eV.", "The easiest direction comes out as a. Spins along [0.50 1 0.41] cost 0.0393 meV per magnetic atom more, and along [0.50 1 −0.73], the hardest, 0.0742. The barrier between the first two is K = 0.0290 MJ/m³, to within about 0.0012 from the k-points and their smearing. K is less than semilocal functionals usually miss by in an insulator, so which direction is easier isn't settled. The order has less symmetry than the crystal, and this is for the domain whose spins are reversed by the shortest step along [110] and kept by that along a.", "In meV per magnetic atom, the energy along [0.50 1 0.41] less that along a is made of +0.0137 from spin–orbit coupling in second variation and +0.0256 from the dipolar fields between the atoms (without a sample's shape). Half the change in each element's spin–orbit energy is Cs +0.0000, Fe +0.0066, Se +0.0022, O +0.0057. That splits what two elements cause together equally between them, and would add up to the first part if second order were exact.", "Orbital moments are means over a site's atoms, projected on orthogonalised (Löwdin) atomic orbitals, in second variation, and positive where parallel to the atom's spin.", "The dipolar part is summed over the spin density of the run without spin–orbit coupling. It leaves out each atom's field on itself, taking an atom to be all the points that lie nearest to it. With touching spheres as the atoms, it would be +0.0263 meV per magnetic atom, in place of +0.0256.", "In its projected form, r²SCAN sees the spin density only along the direction that is being tested, so a tilt of the spins away from that direction has no exchange field.", "The finest k-mesh has 360 points, with a smearing of 0.05 eV. The directions are compared by their free energies at that smearing. The PAW data and the cutoff, of 594 eV, are the defaults of the DFT code.", "The remaining notes are on the crystal's structure and ground state.", "The crystal lies 46 meV per atom above another structure of this formula, one from Alexandria in space group R-3.", "A non-collinear magnetic order, of which none was calculated, is likely to be lower."]}, "run_times": {"this_property": ["r²SCAN single point (24 atoms, 45 k-points, spin-polarised): 17 s on 8 vCPUs (Intel Xeon).", "NumPy and SciPy, dipolar sum over the spin density: 12 s on 8 vCPUs (Intel Xeon).", "r²SCAN single point with force-theorem magnetic anisotropy, continued from the converged state (24 atoms, 45 k-points, 360-point k-mesh for the non-self-consistent bands, spin-polarised): 4.3 min on 8 vCPUs (Intel Xeon).", "Together these used 39 vCPU-minutes."]}}